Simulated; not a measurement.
{"material": "amorphous Al₆₈Zr₂₀Y₁₂ oxide", "family": "amorphous high-κ oxides", "design": {"base": "Al", "second": "Y", "second_percent": 12, "third": "Zr", "third_percent": 20, "fourth": null, "fourth_percent": 0, "nitrogen": 0}, "nominal_atomic_percent": {"Al": 26.15, "O": 61.54, "Y": 4.62, "Zr": 7.69}, "method": "One cell of this glass, which learned potentials quenched from the melt and DFT then relaxed. One cell's values scatter about the glass's. Springs kept the hot anions from pairing. So fast a quench leaves more disorder than a real glass has, and the composition may really crystallise or unmix. VASP then calculated the cells in r²SCAN+rVV10 at one k-point, without spin. A cell counts as relaxed if no force is over 0.15 eV/Å. A learned potential proposes how the ions follow a strain or a field, and directions in which it slides are pinned. That can leave one cell's modulus a fifth too high. The moduli are Voigt's averages, an upper bound. Neighbours are counted within 1.32 times the cation's usual distance to its three nearest anions, and their means are over the cations. The mean bond length averages each kind of bond's median. The formation energy is from the elements' crystals and molecules, whose runs had their own cutoff and k-meshes, with no correction. The electrons' responses are plain r²SCAN's. The spectrum is of independent electrons on a finer mesh, with the empty bands raised by HSE06's shift. Tauc's line is fitted where α is 30,000 to 200,000 per cm, and no gap is given where it ends well below the cells' lowest transitions. The index is at 633 nm, from ε∞ in a finite field, with that spectrum's dispersion.", "check_against_measurements": {"summary": "Against measurements on dense films and bulk glasses of oxides and oxynitrides, this method's mean error, and its root-mean-square error in a change, were: density 1% low and 5% (45 cases); Young's modulus 18% low and 21% (29 cases); index 1% high and 3% (34 cases); dielectric constant κ 3% low and 37% (76 cases); Tauc gap 13% low and 23% (31 cases, and 1 with no value). Over amorphous materials of all sorts, they were 1% high and 2% for 50 bond lengths, and 1% high and 13% for 53 coordination numbers. No formation energy or thermal conductivity was compared.", "properties": {"density": {"bar": "met", "least_change_taken_as_resolved": "12%"}, "Young's modulus": {"bar": "missed, with an error in a change of 21% (23% among films), against a bar of 11% and 64% for predicting no change", "least_change_taken_as_resolved": "26%"}, "refractive index": {"bar": "missed, with an error in a change of 4.1% among films, against a bar of 3.5% and 19% for predicting no change", "least_change_taken_as_resolved": "7%"}, "dielectric constant κ": {"bar": "missed, with an error in a change of 37% (45% among films), against a bar of 15% and 90% for predicting no change", "least_change_taken_as_resolved": "57%"}, "Tauc gap": {"bar": "missed, with an error in a change of 23%, against a bar of 9% and 39% for predicting no change", "least_change_taken_as_resolved": "26%"}, "mean bond length": {"bar": "missed, with an error in a change of 2.7% among films, against a bar of 2% and 22% for predicting no change", "least_change_taken_as_resolved": "4%"}, "mean coordination number": {"bar": "missed, with an error in a change of 13% (15% among films), against a bar of 10% and 69% for predicting no change", "least_change_taken_as_resolved": "17%"}}}, "atoms_in_the_cell": {"Al": 25, "O": 59, "Y": 5, "Zr": 7}, "density_g_per_cm3": 3.99, "youngs_modulus_gpa": 143.414, "mean_coordination": 5.189, "mean_bond_length_angstrom": 1.961, "formation_energy_ev_per_atom": -3.428, "bulk_modulus_gpa": 120.697, "shear_modulus_gpa": 55.076, "failures": [], "structure_from_the_learned_potential": {"cubic_cell_side_angstrom": 10.425, "positions_angstrom": {"Al": [[6.204, 1.052, 3.259], [9.124, 5.879, 9.318], [3.143, 1.853, 9.772], [0.757, 9.014, 2.621], [8.396, 6.356, 1.462], [5.477, 10.11, 0.272], [4.484, 6.35, 4.202], [1.446, 9.969, 6.72], [6.101, 5.556, 9.825], [8.025, 3.445, 0.411], [0.749, 5.042, 1.644], [10.263, 8.009, 0.165], [6.469, 2.271, 6.129], [0.895, 0.272, 9.543], [8.636, 4.426, 6.625], [5.495, 4.851, 6.85], [3.77, 2.811, 6.881], [1.468, 7.444, 4.762], [5.139, 2.82, 0.62], [1.118, 2.525, 7.155], [4.754, 10.205, 6.305], [0.119, 3.245, 9.564], [9.253, 6.537, 4.249], [3.42, 8.66, 8.815], [3.144, 10.395, 4.088]], "O": [[7.007, 3.822, 6.879], [5.979, 6.054, 8.133], [4.17, 8.968, 0.003], [9.945, 9.739, 6.994], [1.74, 3.84, 2.974], [5.058, 7.725, 3.203], [7.925, 8.483, 7.921], [10.061, 3.386, 6.486], [4.768, 1.239, 10.241], [4.166, 4.244, 7.894], [10.334, 0.123, 2.4], [10.311, 5.513, 3.111], [5.068, 1.42, 6.889], [7.104, 10.042, 10.067], [2.755, 6.379, 4.28], [8.411, 1.786, 0.817], [8.984, 4.037, 9.45], [4.882, 4.96, 3.227], [4.8, 0.591, 4.228], [1.295, 8.333, 1.098], [7.071, 2.18, 4.411], [2.011, 9.793, 8.494], [2.327, 8.967, 3.471], [0.872, 1.097, 6.076], [9.988, 6.084, 0.597], [5.997, 9.135, 5.534], [3.063, 10.154, 5.84], [6.364, 3.772, 10.229], [7.87, 10.248, 3.538], [8.177, 7.641, 5.412], [8.636, 4.859, 4.898], [1.827, 1.149, 0.298], [2.698, 1.958, 8.059], [0.362, 3.442, 0.864], [7.799, 1.227, 6.71], [4.95, 3.498, 5.593], [8.773, 5.869, 7.567], [8.04, 4.546, 1.752], [5.547, 2.492, 2.304], [10.399, 8.014, 3.83], [2.166, 5.701, 0.88], [10.08, 2.537, 3.782], [0.07, 1.67, 8.71], [8.844, 8.216, 1.339], [4.789, 8.983, 7.698], [2.845, 7.036, 8.81], [4.64, 5.997, 0.172], [10.189, 7.343, 8.95], [2.274, 3.325, 5.813], [7.611, 6.318, 10.254], [3.539, 3.373, 0.156], [0.23, 6.212, 5.529], [9.914, 9.821, 10.104], [2.502, 1.319, 3.172], [1.316, 4.094, 8.644], [5.537, 6.223, 5.635], [6.149, 10.163, 1.942], [7.754, 6.693, 3.117], [1.355, 8.254, 6.303]], "Y": [[6.945, 4.283, 3.552], [3.433, 7.392, 1.46], [9.258, 0.97, 5.129], [8.453, 0.131, 8.417], [3.691, 3.191, 3.749]], "Zr": [[2.949, 5.197, 9.447], [6.417, 7.725, 7.036], [8.345, 10.25, 1.323], [6.853, 8.461, 3.835], [0.507, 4.222, 4.666], [0.867, 1.966, 2.228], [9.797, 7.697, 6.968]]}}, "structure_relaxed_by_dft": {"cubic_cell_side_angstrom": 10.398, "positions_angstrom": {"Al": [[6.2, 1.042, 3.262], [9.095, 5.875, 9.288], [3.137, 1.838, 9.744], [0.743, 8.991, 2.631], [8.387, 6.32, 1.474], [5.456, 10.066, 0.279], [4.463, 6.331, 4.188], [1.448, 9.952, 6.711], [6.088, 5.539, 9.791], [8.005, 3.428, 0.395], [0.747, 5.017, 1.638], [10.248, 7.976, 0.176], [6.458, 2.267, 6.123], [0.89, 0.261, 9.521], [8.613, 4.42, 6.614], [5.482, 4.841, 6.826], [3.765, 2.799, 6.856], [1.473, 7.442, 4.744], [5.127, 2.813, 0.618], [1.121, 2.525, 7.132], [4.758, 10.183, 6.284], [0.11, 3.237, 9.526], [9.213, 6.531, 4.246], [3.422, 8.636, 8.782], [3.133, 10.375, 4.096]], "O": [[6.992, 3.812, 6.877], [5.967, 6.039, 8.106], [4.151, 8.931, 0.005], [9.944, 9.733, 7.012], [1.726, 3.84, 2.941], [5.016, 7.714, 3.194], [7.916, 8.475, 7.906], [10.036, 3.381, 6.466], [4.757, 1.226, 10.226], [4.156, 4.234, 7.868], [10.298, 0.125, 2.418], [10.262, 5.512, 3.087], [5.062, 1.422, 6.885], [7.081, 9.979, 10.053], [2.734, 6.344, 4.259], [8.394, 1.764, 0.77], [8.953, 4.033, 9.405], [4.858, 4.957, 3.188], [4.793, 0.59, 4.236], [1.301, 8.308, 1.116], [7.061, 2.178, 4.41], [2.019, 9.769, 8.482], [2.287, 8.94, 3.528], [0.883, 1.101, 6.04], [9.965, 6.062, 0.585], [5.982, 9.103, 5.51], [3.061, 10.137, 5.846], [6.347, 3.758, 10.182], [7.838, 10.252, 3.527], [8.154, 7.634, 5.392], [8.608, 4.852, 4.889], [1.817, 1.144, 0.302], [2.691, 1.957, 8.036], [0.341, 3.43, 0.851], [7.781, 1.218, 6.696], [4.948, 3.495, 5.571], [8.729, 5.876, 7.541], [8.026, 4.515, 1.745], [5.558, 2.477, 2.294], [10.353, 7.989, 3.831], [2.153, 5.677, 0.858], [10.047, 2.543, 3.765], [0.072, 1.662, 8.685], [8.838, 8.185, 1.364], [4.794, 8.967, 7.679], [2.843, 7.015, 8.756], [4.626, 5.973, 0.162], [10.17, 7.329, 8.928], [2.278, 3.315, 5.789], [7.589, 6.305, 10.239], [3.527, 3.36, 0.154], [0.229, 6.194, 5.518], [9.891, 9.787, 10.095], [2.502, 1.314, 3.158], [1.3, 4.082, 8.597], [5.523, 6.198, 5.607], [6.126, 10.102, 1.952], [7.71, 6.664, 3.111], [1.353, 8.24, 6.287]], "Y": [[6.916, 4.273, 3.549], [3.43, 7.345, 1.45], [9.239, 0.976, 5.113], [8.425, 0.15, 8.417], [3.677, 3.194, 3.732]], "Zr": [[2.934, 5.18, 9.402], [6.423, 7.702, 7.009], [8.322, 10.208, 1.327], [6.814, 8.449, 3.795], [0.504, 4.227, 4.647], [0.86, 1.959, 2.215], [9.779, 7.691, 6.952]]}}, "run_times": ["melt and quench on the learned potential PET-MAD-S 1.6 (with VASP's single points, to correct its pressure), 6 runs (96 to 99 atoms): 5,941 to 7,330 s each on 4 vCPUs (AMD EPYC).", "r²SCAN+rVV10 relaxation in VASP, 6 runs (96 to 99 atoms): 213 to 531 s each on 16 vCPUs (AMD EPYC).", "r²SCAN response to a field in VASP, 4 runs (96 to 99 atoms): 1,618 to 2,201 s each on 16 vCPUs (AMD EPYC, Intel Xeon).", "r²SCAN+rVV10 force constants in VASP, 4 runs (96 to 99 atoms): 343 to 778 s each on 16 vCPUs (AMD EPYC, Intel Xeon).", "r²SCAN+rVV10 elastic constants in VASP, 6 runs (96 to 99 atoms): 865 to 1,235 s each on 16 vCPUs (AMD EPYC).", "HSE06 levels in VASP, 4 runs (96 to 99 atoms): 159 to 292 s each on 16 vCPUs (AMD EPYC, Intel Xeon).", "r²SCAN optical spectrum in VASP, 4 runs (96 to 99 atoms): 458 to 1,223 s each on 16 vCPUs (AMD EPYC, Intel Xeon)."]}